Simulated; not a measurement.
{"formula": "InSeCl", "space_group": "P2_1/c", "property": "refractive index and optical absorption", "method": {"name": "r²SCAN+rVV10 by independent particles, moved to HSE06's gap, without excitons, local fields, phonons or spin–orbit coupling", "program": "dft", "known_error": "In our tests on 54 crystals with direct gaps over 1.2 eV, it missed the refractive index measured below the gap by 3% on average, while Abbe numbers were about a quarter too high, and absorption near the edge was often only half the measured."}, "notes": ["Local fields would lower the index and the absorption most for light polarised perpendicular to its layers. In our tests on four layered semiconductors, that index less the one within the layers was 0.2 to 0.6 too high, so a large birefringence may be half the real one, and a small one many times too small or of the wrong sign.", "The onsets share the error of HSE06's gap. In our tests on 150 semiconductors to which it gave 1 to 4 eV, HSE06 missed the measured gap by 0.3 eV on average, and was up to about 1 eV too narrow in ionic ones.", "The remaining notes are on the crystal's structure and ground state.", "The gap in r²SCAN+rVV10 is typically 20 to 30% too narrow, by our tests."], "caution": "The crystal's structure or ground state is in some doubt; see the notes after the results.", "structure": {"cell": {"a": 6.665, "b": 7.503, "c": 6.893, "beta": 112.88}, "sites": [["In", "4e", -0.0278, 0.1257, 0.2659], ["Se", "4e", 0.2496, 0.6199, 0.9823], ["Cl", "4e", 0.2456, 0.1232, 0.0096]], "relaxed_in": "r²SCAN+rVV10", "starting_structure": "a calculated one, made by putting other elements into a structure from the Materials Project or the Crystallography Open Database and relaxing it with the learned potential PET-OMat"}, "values": {"refractive_index_at_long_wavelengths": 2.29, "electronic_permittivity": 5.25, "refractive_index_at_589_nm": 2.42, "refractive_index_at_589_nm_by_polarisation": {"at 9° from a": 2.36, "nearly perpendicular to the ab plane": 2.43, "along b": 2.46}, "birefringence_at_long_wavelengths": 0.101, "birefringence_at_589_nm": 0.105, "abbe_number": 13, "onset_of_direct_absorption_at_1_per_μm_eV": 3.03, "onset_above_band_gap_eV": 0.13, "onset_of_direct_absorption_at_10_per_μm_eV": 3.71, "direct_absorption_at_589_nm_per_μm": 0, "efficiency_of_an_ideal_solar_cell_0.5_μm_thick_by_direct_absorption_percent": 4.4}, "ground_state": {"method": "r²SCAN+rVV10", "program": "dft", "energy_above_hull_meV_per_atom": 0, "magnetic_order": "none"}, "notes_on_the_results": {"notes": ["Every transition is moved up by 0.49 eV, which makes the least direct gap 2.91 eV, as in HSE06. That is also its band gap, to within 0.02 eV.", "The transition across r²SCAN+rVV10's least direct gap, at Γ, is allowed: its Kane energy 2|p|²/m is 1.87 eV, as a mean over polarisations. That is summed over the 2 transitions within about 0.03 eV of the lowest.", "Some polarisation reaches 1 per μm at 2.92 eV, and at 3.27 eV all of them do, a spread of 0.35 eV. The first polarisation lies at 9° from a and the last along b, 90° apart.", "Up to 10 eV, the mean ε₂, smoothed by 0.1 eV, has peaks of 6.9 at 5.3 eV, 6.9 at 6.0 eV and 8.0 at 7.1 eV.", "Sunlight (AM1.5G) offers 2.4 mA/cm² above the band gap of 2.90 eV, of which a film 500 nm thick on a mirror, with no reflection at its front, absorbs 1.8. With only the radiative loss of a perfect absorber with that gap, a film's efficiency would be 4.4%.", "The remaining notes are on the crystal's structure and ground state.", "The crystal's relaxation moved far from the starting structure."]}, "run_times": {"this_property": ["HSE06 single point with band energies (12 atoms, 36 k-points, bands at 9 k-points): 12 s on 16 vCPUs (AMD EPYC).", "r²SCAN+rVV10 single point with independent-particle optics (12 atoms, 48 k-points, 24-point k-mesh for the optics, 130 bands, k·p interpolation between the k-points): 68 s on 4 vCPUs (Intel Xeon).", "r²SCAN+rVV10 single point with independent-particle optics (12 atoms, 48 k-points, 1 k-point for the optics, 22 empty bands): 32 s on 4 vCPUs (Intel Xeon).", "Together these used 9.9 vCPU-minutes."]}}